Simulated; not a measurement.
{"formula": "PbNp2O8", "space_group": "C2/m", "property": "effective masses", "method": {"name": "r²SCAN without spin–orbit coupling or phonons, as the bare bands' conductivity masses, averaged over each edge's carriers at 300 K", "program": "The DFT code and BoltzTraP2 26.3.1"}, "notes": ["A carrier's mass is the harmonic mean over directions.", "The distance to the next band is the least at one k-point, among the states within 0.1 eV of the edge.", "A density-of-states mass gives the effective density of states at 300 K, and can lie under the conductivity mass where a band isn't parabolic.", "Values are capped at 50 mₑ. A heavier mass is only rough, and the interpolation's noise can make it far too light.", "In reality an actinide's 5f bands are much changed by spin–orbit coupling and by correlation, which are left out, so the figures for any edge that is made of them are only a rough guide.", "Coordinates of k are in the reciprocal axes of the conventional cell.", "The remaining notes are on the crystal's structure and ground state.", "The ground state's two gaps alone don't show whether spin–orbit coupling has inverted the bands.", "Where empty 5f levels set the gap, that in r²SCAN can be far narrower than a hybrid functional's, and we haven't tested it against measurement.", "With spin–orbit coupling a gap in r²SCAN is usually too narrow, unless the bands are inverted, so it needn't be nearer the real one than the gap without."], "caution": "Some of these results are doubtful; see the notes after them.", "values": {"electron_mass_mₑ": 27, "electron_masses_by_direction_mₑ": {"at 5° from a": 19, "along b": 20, "at 5° from the normal to the ab plane": "over 50"}, "electron_density_of_states_mass_mₑ": 20, "effective_density_of_conduction_states_at_300_K_per_cm3": 2.3e+21, "conduction_bottom_at": "zone-boundary point k = (1, 0, −0.5)", "distance_to_the_next_conduction_band_eV": 0.0, "hole_mass_mₑ": 2.0, "hole_masses_by_direction_mₑ": {"at 6° from the normal to the ab plane": 1.3, "at 6° from a": 2.5, "along b": 3.1}, "hole_density_of_states_mass_mₑ": 1.8, "effective_density_of_valence_states_at_300_K_per_cm3": 5.9e+19, "valence_top_at": "zone-boundary point k = (1, 0, 0)", "distance_to_the_next_valence_band_eV": 0.16}, "structure": {"cell": {"a": 9.296, "b": 6.791, "c": 5.735, "beta": 102.6}, "sites": [["Pb", "2a", 0, 0, 0], ["Np", "4i", 0.2972, 0, 0.5407], ["O", "4i", 0.2077, 0, 0.7899], ["O", "4i", 0.3948, 0, 0.3007], ["O", "8j", 0.1375, 0.2034, 0.3429]], "relaxed_in": "r²SCAN", "starting_structure": "a calculated one from the Alexandria database"}, "ground_state": {"method": "r²SCAN", "program": "dft", "energy_above_hull_meV_per_atom": 125, "magnetic_order": "none"}, "notes_on_the_results": {"notes": ["Electrons, whose edge lies at the zone-boundary point k = (1, 0, −0.5): 18.7 mₑ at 5° from a, 19.5 along b and 160 at 5° from the normal to the ab plane, with a harmonic mean of 27.0. Their density-of-states mass, with all bands and valleys, is 20.2 mₑ. At the edge's own wavevector, the next band lies 0.13 eV higher. Among the states within 0.1 eV of the edge, that vertical distance falls to zero.", "HSE06 puts the conduction bottom at Γ, so the electrons' masses may differ from these.", "With spin–orbit coupling the conduction bottom is at Γ, so the electrons' masses may differ from these.", "The gap of these bands, 0.95 eV, is well under HSE06's with spin–orbit coupling, 1.80, so their edges may be other states than the real ones, or have other shapes."], "on_the_method": {"known_error": "We have no test on bands as narrow as its electrons', whose masses depend strongly on the functional, and whose real carriers often hop as small polarons."}}, "run_times": {"this_property": ["r²SCAN single point with band energies, 5 runs (11 atoms, 144 k-points): from 10 s (bands at 81 k-points) to 29 s (bands at 320 k-points) on 16 vCPUs (Intel Xeon), summing to 93 s.", "BoltzTraP2, band interpolation and Boltzmann transport (11 atoms, 6 bands, 366 irreducible k-points): 8 s on 4 vCPUs (AMD EPYC).", "Together these used 25 vCPU-minutes."]}}